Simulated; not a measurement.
{"formula": "CrN2", "space_group": "P6_3/mmc", "property": "band gap under pressure", "method": {"name": "r²SCAN, from cells of slightly less and more volume with the shape and atoms relaxed, at 0 K", "program": "dft", "known_error": "In our tests of r²SCAN on nine mostly stiff crystals without moments, the gap's dE/d ln V was on average 1.0 eV from the measured one and its dE/dP 7 meV per GPa, though a soft crystal's error per GPa can be many times that."}, "structure": {"cell": {"a": 2.714, "c": 7.32}, "sites": [["Cr", "2c", "1/3", "2/3", 0.25], ["N", "4e", 0, 0, 0.0912]], "relaxed_in": "r²SCAN", "starting_structure": "a calculated one from the Open Quantum Materials Database"}, "values": {"gap_slope_with_pressure_meV_per_GPa": 6.1, "gap_slope_with_log_volume_eV": -1.99, "least_direct_gap_slope_with_log_volume_eV": -1.99, "hydrostatic_bulk_modulus_GPa": 327}, "measured": ["Measured: bulk modulus 286 GPa (in situ high-pressure X-ray diffraction)."], "ground_state": {"method": "r²SCAN", "program": "dft", "energy_above_hull_meV_per_atom": 235, "band_gap_eV": 0.75, "magnetic_order": "none"}, "notes_on_the_results": {"notes": ["With 2% less and more volume (steps of 0.02 in ln V), and the shape and atoms relaxed, the pressure changes by +6.82 and −6.25 GPa, which is a bulk modulus of 327 GPa. Each 1% of volume changes a by 0.42% and c by 0.16%.", "The r²SCAN gap changes by +40 meV when squeezed and by −39 meV when stretched, so dE/d ln V is −1.99 eV and dE/dP is 6.1 meV per GPa.", "The gap stays direct, so the least direct gap has nearly the same slope.", "The remaining notes are on the crystal's structure and ground state.", "At its size, the gap in r²SCAN is typically 20 to 40% too narrow, by our tests, and can be under half the real one."]}, "run_times": {"this_property": ["r²SCAN relaxation in a fixed cell, 5 runs (6 atoms, 980 k-points): from 7 s to 13 s (both of those: 3 steps) on 4 vCPUs (AMD EPYC), summing to 45 s.", "r²SCAN single point with band energies, 3 runs (6 atoms, bands at 65 k-points): from 5 s (720 k-points) to 6 s (605 k-points) on 4 vCPUs (AMD EPYC), summing to 16 s.", "Together these used 4.1 vCPU-minutes."]}}